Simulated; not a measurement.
{"formula": "GaAlTe3", "space_group": "Cc", "property": "point defect", "of": {"defect": "Ga on Al's site"}, "method": {"name": "r²SCAN+rVV10 supercell at one k-point, searched from several starting structures in PBEsol, corrected for its size, and set against HSE06's band edges", "program": "VASP 6.6.1, with our DFT code for the band edges and the permittivity, and pydefect 0.10.1 for the correction"}, "notes": ["Charges from +2 to −2 were calculated, in a supercell of 50 atoms whose images lie 11.7 Å apart. There, at one mean-value k-point, away from Γ, VASP relaxed 17 defect structures with PBEsol, and then, with r²SCAN+rVV10, the best at each charge that the defect held. A relaxation stops, often at its first step in the second functional, once it is predicted to gain under 4 meV more in the first or 8 meV in the second, and that gain is counted. One that runs out of steps may have up to 50 meV left. The size correction (after Kumagai and Oba) uses a static permittivity of 10.7 to 13.4 by axis.", "An electron that might trap itself beside it wasn't sought. Only the nearest neighbours are listed, so longer bonds may be left out.", "The remaining notes are on the crystal's structure and ground state.", "Without spin–orbit coupling, a narrow gap in r²SCAN+rVV10 of a compound of Sb, Te, Hg or Tl can be too wide as well as too narrow.", "With spin–orbit coupling a gap in r²SCAN+rVV10 is usually too narrow, so it needn't be nearer the real one than the gap without."], "values": {"host_band_gap_eV": 1.4, "stable_charges": [0], "transition_levels": [], "formation_energy_with_fermi_level_at_valence_band_top_eV": {"0": -0.01, "-1": 2.05, "-2": 3.29}, "formation_energy_with_fermi_level_in_mid_gap_eV": -0.01, "growth_for_these_energies": {"favours_the_defect": "most", "chemical_potentials_from_elements_at_0_K_eV": {"Ga": -0.59, "Al": -0.95}, "in_equilibrium_with": ["solid Al₂Te₃ from the Materials Project", "solid Ga₂Te₃ from the Materials Project"]}}, "structure": {"cell": {"a": 7.243, "b": 12.686, "c": 7.218, "beta": 108.55}, "sites": [["Ga", "4a", 0, 0.2505, 0], ["Al", "4a", 0.0284, 0.0866, 0.5042], ["Te", "4a", 0.3623, 0.4225, 0.6183], ["Te", "4a", 0.3894, 0.2375, 0.1119], ["Te", "4a", 0.3994, 0.083, 0.6456]], "relaxed_in": "r²SCAN+rVV10", "starting_structure": "a calculated one, made by putting other elements into a structure from the Materials Project or the Crystallography Open Database and relaxing it with the learned potential PET-OMat"}, "ground_state": {"method": "r²SCAN+rVV10", "program": "our DFT code", "energy_above_hull_meV_per_atom": 2, "magnetic_order": "none"}, "notes_on_the_results": {"notes": ["Aligned by the mean electrostatic potential, HSE06's valence-band top lies 0.23 eV below r²SCAN+rVV10's, and its conduction-band bottom 0.19 eV above r²SCAN+rVV10's, whose gap is 0.98 eV with the supercell's settings. These values leave out spin–orbit coupling, which narrows the ground state's gap by 0.15 eV. Unless it is said below, a deep level stays put while those edges move, so its depth changes by that edge's shift.", "The defect is neutral at every Fermi level, with no level in the gap. No negative state was found to be stable in the gap (though the crossing (0/−2) lies only 0.25 eV inside the conduction band).", "At a charge of 0, it has 4 Te at 2.56 to 2.67 Å, where Al had 4 Te at 2.55 to 2.66 Å.", "At a charge of −2 it or the atoms near it can rearrange, but the best such structure that was found misses being stable by 0.50 eV where it comes nearest: it has 4 Te at 2.67 to 3.15 Å and 1 Al at 2.76 Å, where Al had 4 Te at 2.55 to 2.66 Å (of which 1 Te is now 4.43 Å away), and lies 2.0 Å off the site.", "These energies put the crystal 2 meV per atom above its competing phases of other formulas, which is within the functional's error, so it is taken as level with them, which narrows the chemical potentials' range or fixes them.", "When neutral it costs about nothing, so it mixes freely with the host."], "on_the_method": {"known_error": "This sort of defect wasn't checked systematically, but donors' levels deeper than 0.1 eV were 0.4 eV from measured ones on average, and anion vacancies' 0.6 eV; formation energies were 0.5 eV off for Schottky and Frenkel pairs, nearly all in halides, and a like calculation of neutral oxygen vacancies was 0.8 eV off."}}, "run_times": {"this_property": ["Our DFT code, r²SCAN single point, 2 runs (10 atoms): 13 s (36 k-points) and 28 s (5×5×5 k-mesh) on 4 vCPUs.", "Our DFT code, r²SCAN single point with band energies (10 atoms, 36 k-points, bands at 79 k-points): 13 s on 16 vCPUs (AMD EPYC).", "Our DFT code, r²SCAN single point with band energies, 3 runs (10 atoms, 36 k-points): from 18 s (bands at 10 k-points) to 29 s (bands at 45 k-points) on 4 vCPUs (AMD EPYC), summing to 69 s.", "Our DFT code, HSE06 single point with band energies (10 atoms, 60 k-points, bands at 4 k-points): 3.8 min on 16 vCPUs (Intel Xeon).", "Our DFT code, r²SCAN single point with band energies (10 atoms, 4×4×4 k-mesh, bands at 4 k-points): 19 s on 4 vCPUs (Intel Xeon).", "Our DFT code, r²SCAN DFPT Γ-point phonons, permittivity and Born charges with their ground state (10 atoms, 80 k-points, 7×7×7 k-mesh for the density and further k-points of its own for the field's response): 6.0 min on 16 vCPUs (Intel Xeon).", "pydefect, finite-size charge corrections, 15 runs: 2 to 3 s each on 4 vCPUs, summing to 34 s.", "Its runs, timed or not, include those on the perfect crystal, and any on an element, but not those behind its hull of competing phases."]}}